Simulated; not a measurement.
{"formula": "KLiTcBr6", "space_group": "P-31c", "property": "band gap", "method": {"name": "HSE06, without phonons or spin–orbit coupling", "program": "dft", "known_error": "In our one test on a magnet of a 4d or 5d metal HSE06's gap was about 2 eV wider than the measured one, and in 44 magnetic insulators of 3d metals it missed by 0.7 eV on average."}, "notes": ["Whether the gap is direct is judged in the zone of the magnetic cell, which is twice as large as the crystal's primitive cell and folds its bands.", "Excitations within a partly filled d shell can absorb light far below this gap.", "The remaining notes are on the crystal's structure and ground state.", "r²SCAN+rVV10 can choose the wrong magnetic order, or give one to a crystal that really has none."], "structure": {"cell": {"a": 6.772, "c": 13.912}, "sites": [["K", "2b", 0, 0, 0], ["Li", "2c", "1/3", "2/3", 0.25], ["Tc", "2d", "2/3", "1/3", 0.25], ["Br", "12i", 0.0187, 0.3768, 0.6447]], "relaxed_in": "r²SCAN+rVV10", "starting_structure": "a calculated one from the Alexandria database"}, "values": {"band_gap_eV": 2.87, "gap_type": "direct", "least_direct_gap_eV": 2.87}, "ground_state": {"method": "r²SCAN+rVV10", "program": "dft", "energy_above_hull_meV_per_atom": 52, "band_gap_eV": 1.92, "magnetic_order": "antiferromagnetic"}, "run_times": {"this_property": ["HSE06 single point with band energies (36 atoms, 6 k-points, bands at 7 k-points, spin-polarised): 2.5 min on 32 vCPUs (Intel Xeon)."]}}